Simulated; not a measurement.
{"formula": "K2PdSe2", "space_group": "Immm", "property": "Seebeck coefficient against doping and temperature", "of": {"carriers": "holes"}, "method": {"name": "Boltzmann equation at a constant relaxation time, on HSE06's bands with spin–orbit coupling, as our own script fitted them to its levels and r²SCAN's", "program": "The DFT code and BoltzTraP2 26.3.1", "known_error": "In our only tests with gaps over 1 eV in r²SCAN, on three oxides and TiCoSb, whose gaps reach 2.2 eV, it fell short of all 14 measured coefficients, typically by a third."}, "notes": ["BoltzTraP2 interpolated the bands from 545 k-points that symmetry leaves distinct, and misses further points near the edges by about 1 meV.", "Each mass is that of one parabolic band with as many holes and the same conductivity or Seebeck coefficient.", "While one sign of carrier conducts, the coefficient depends on how the relaxation time changes with energy, and not on its length. The second set of values has scattering in proportion to the density of states, which in doped crystals missed measurements by more, nearly always falling short, and sometimes had the wrong sign.", "The highest power factor is sought among the dopings of 10¹⁷ to 10²¹ per cm³ that give the coefficient the carriers' own sign, and leave the Fermi level within 0.5 eV of the gap.", "Doping only moves the Fermi level in the static crystal's bands, which is crude at 10²¹ per cm³. Phonon drag and polarons are left out, and whether the crystal can be so doped or so heated isn't calculated."], "caution": "Some of these results are doubtful; see the notes after them.", "structure": {"cell": {"a": 3.752, "b": 7.364, "c": 9.572}, "sites": [["K", "4i", 0, 0, 0.3033], ["Pd", "2b", 0, 0.5, 0.5], ["Se", "4g", 0, 0.2227, 0]], "relaxed_in": "r²SCAN+rVV10", "starting_structure": "a calculated one from the Materials Project"}, "values": {"net_doping_per_cm3": [1e+18, 1e+19, 1e+20, 1e+21], "seebeck_coefficient_microvolt_per_K": {"300 K": [584, 387, 200, 47], "600 K": [671, 473, 277, 104], "900 K": [725, 527, 330, 151]}, "seebeck_coefficient_with_scattering_by_density_of_states_microvolt_per_K": {"300 K": [518, 323, 152, 38], "600 K": [626, 428, 237, 59], "900 K": [672, 475, 278, 88]}, "seebeck_coefficient_by_axis_microvolt_per_K": {"a": {"300 K": [626, 429, 240, 78], "600 K": [733, 535, 339, 164], "900 K": [796, 599, 402, 215]}, "b": {"300 K": [579, 382, 195, 37], "600 K": [657, 459, 263, 79], "900 K": [699, 501, 303, 115]}, "c": {"300 K": [522, 325, 134, 47], "600 K": [618, 420, 230, 189], "900 K": [742, 545, 357, 236]}}, "conductivity_over_relaxation_time_1e18_per_ohm_m_s": {"300 K": [0.038, 0.38, 3.7, 32], "600 K": [0.034, 0.34, 3.4, 29], "900 K": [0.03, 0.29, 2.9, 25]}, "conductivity_over_relaxation_time_by_axis_1e18_per_ohm_m_s": {"a": {"300 K": [0.014, 0.14, 1.6, 24], "600 K": [0.019, 0.19, 2.0, 25], "900 K": [0.023, 0.23, 2.3, 26]}, "b": {"300 K": [0.098, 0.98, 9.4, 72], "600 K": [0.082, 0.82, 8.0, 61], "900 K": [0.065, 0.64, 6.3, 49]}, "c": {"300 K": [0.002, 0.02, 0.16, 0.27], "600 K": [0.0011, 0.01, 0.093, 0.54], "900 K": [0.00083, 0.0083, 0.08, 0.72]}}, "undoped_seebeck_coefficient_microvolt_per_K": {"900 K": -249}, "undoped_seebeck_coefficient_with_scattering_by_density_of_states_microvolt_per_K": {"900 K": -305}, "undoped_seebeck_coefficient_by_axis_microvolt_per_K": {"a": {"900 K": -585}, "b": {"900 K": 21}, "c": {"900 K": 259}}, "undoped_conductivity_over_relaxation_time_1e18_per_ohm_m_s": {"900 K": 0.00097}, "undoped_conductivity_over_relaxation_time_by_axis_1e18_per_ohm_m_s": {"a": {"900 K": 0.0013}, "b": {"900 K": 0.0016}, "c": {"900 K": 1.7e-05}}, "undoped_carriers_of_each_sign_per_cm3": {"900 K": 1.2e+16}, "fermi_level_below_the_valence_band_top_eV": {"300 K": [-0.11, -0.05, 0.02, 0.17], "600 K": [-0.28, -0.16, -0.03, 0.15], "900 K": [-0.47, -0.29, -0.11, 0.12]}, "conductivity_mass_in_electron_masses": {"300 K": [0.74, 0.74, 0.76, 0.88], "600 K": [0.83, 0.83, 0.84, 0.97], "900 K": [0.95, 0.96, 0.97, 1.1]}, "seebeck_mass_in_electron_masses": {"300 K": [2.0, 2.0, 2.1, 1.6], "600 K": [2.0, 2.0, 2.0, 1.9], "900 K": [2.0, 2.0, 2.0, 2.1]}, "highest_power_factor_over_relaxation_time_1e10_W_per_m_K2_s": {"300 K": 16, "600 K": 35, "900 K": 58}, "doping_at_that_power_factor_per_cm3": {"300 K": 2e+20, "600 K": 4e+20, "900 K": 1e+21}, "seebeck_coefficient_at_that_power_factor_microvolt_per_K": {"300 K": 143, "600 K": 161, "900 K": 154}, "gap_of_these_bands_eV": 1.62}, "ground_state": {"method": "r²SCAN+rVV10", "program": "dft", "energy_above_hull_meV_per_atom": 0, "magnetic_order": "none"}, "notes_on_the_results": {"notes": ["The bands are r²SCAN's, corrected by a fit to HSE06's own levels at 74 k-points. Near the edges the fit misses a point that is left out of it by about 8 meV, on average.", "The bands have a gap of 1.62 eV, against a gap of 1.05 eV in r²SCAN with spin–orbit coupling.", "Within 0.3 eV of their top, the valence bands have maxima at Γ (one valley), at the zone-boundary point k = (0, 0, 1) (one valley, 0.25 eV lower) and at the zone-boundary point k = (0.5, 0, 0.5) (one valley, 0.27 eV lower). Here k is in the reciprocal axes of the conventional cell. Valleys with a barrier of under 15 meV between them count as one.", "The undoped values hang on the gap, and the coefficient above all on the assumption that electrons and holes have the same relaxation time. At 900 K they hold only for a perfect crystal, since a real one's defects can outnumber so few carriers. At 300 and 600 K the gap is too wide for the sums to give them.", "The values without an axis are for grains of all orientations side by side. It can conduct under 5% as well along c as it does at best, so the coefficient there is of little use.", "The remaining notes are on the crystal's structure and ground state.", "Learned potentials relaxed some other structures of this formula and put them higher, and DFT didn't calculate them, so one may still be lower.", "At its size, the gap in r²SCAN+rVV10 is typically 20 to 40% too narrow, by our tests, and can be under half the real one."]}, "run_times": {"this_property": ["r²SCAN single point, 2 runs (5 atoms): 5 s (72 k-points) and 8 s (288 k-points) on 4 vCPUs (AMD EPYC).", "r²SCAN single point with band energies, 3 runs (5 atoms, 72 k-points): from 7 s (bands at 55 k-points) to 9 s (bands at 102 k-points) on 4 vCPUs (AMD EPYC), summing to 23 s.", "r²SCAN+SOC single point with band energies, 5 runs (5 atoms, 72 k-points): from 11 s (bands at 54 k-points) to 18 s (bands at 146 k-points) on 16 vCPUs (AMD EPYC), summing to 73 s.", "r²SCAN+SOC single point with band energies, 3 runs (5 atoms, 72 k-points): from 10 s (bands at 13 k-points) to 19 s (bands at 33 k-points) on 4 vCPUs (AMD EPYC), summing to 42 s.", "Gaussian-process model of a hybrid's correction to the bands, 4 runs: 1 to 2 s each on 4 vCPUs (AMD EPYC), summing to 7 s.", "HSE06+SOC single point with band energies, 3 runs (5 atoms, 45 k-points, light settings): from 40 s to 60 s (both of those: bands at 19 k-points) on 16 vCPUs (AMD EPYC), summing to 2.4 min.", "BoltzTraP2, band interpolation and Boltzmann transport (5 atoms, 4 bands, 545 irreducible k-points): 6 s on 4 vCPUs (AMD EPYC).", "BoltzTraP2, band interpolation and search for valleys (5 atoms, 4 bands, 545 irreducible k-points): 4 s on 4 vCPUs (AMD EPYC).", "Together these used 64 vCPU-minutes."]}}